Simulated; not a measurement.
{"formula": "Cu2Sn3", "space_group": "R-3c", "property": "relaxed structure and formation energy", "method": {"name": "r²SCAN", "program": "dft", "known_error": "On alloys and other crystals with few anions or none in our tests, it missed measured formation enthalpies by 0.05 eV per atom and volumes by 1.5% on average. Its competing phases and elements may have used any of our builds. Put on one zero, their energies agreed within 0.13 meV per atom in nine of ten, but about one magnetic run in fifty ended in another state."}, "notes": ["A learned potential took the relaxation's first steps, and DFT finished it. No distortion of lower symmetry was looked for, except any that an order of spins or orbitals brings, so the crystal may be unstable against one.", "The values with spin–orbit coupling rest on a further run, with no atom moved. All the others leave it out.", "The hull is built from a list of measured and predicted phases of these elements, in the same method. Most of those were relaxed by a learned potential and then loosely by DFT, which in a few left the potential's cell as it was.", "In our tests the cohesive energies of 22 transition metals missed by 0.4 eV per atom on average, and a compound carries its elements' errors in proportion.", "The states at the Fermi level are averaged over about 0.1 eV.", "The formation energy is relative to fcc Cu and grey Sn.", "r²SCAN puts grey tin, the reference for Sn, about 0.1 eV per atom too far below white tin, the metal (against the real difference in Mehl et al., arXiv:2010.07168). So a metal's formation energy can be about 0.1 eV too high for each Sn atom, as our fit to measured intermetallics also finds, with a wide scatter. That changes its energy above the hull only where elemental Sn is a competing phase."], "structure": {"cell": {"a": 6.84, "c": 15.57}, "sites": [["Cu", "12c", 0, 0, 0.1698], ["Sn", "18e", 0.3508, 0, 0.25]], "relaxed_in": "r²SCAN", "before_relaxation": {"source": "a calculated one from the Alexandria database", "space_group": "R-3c", "cell": {"a": 6.931, "c": 15.69}, "sites": [["Cu", "12c", 0, 0, 0.17], ["Sn", "18e", 0.3522, 0, 0.25]]}}, "values": {"formation_energy_eV_per_atom": 0.105, "energy_above_hull_meV_per_atom": 105, "cohesive_energy_eV_per_atom": 3.41, "band_gap_eV": 0.0, "states_at_fermi_level_per_eV_per_atom": 0.39, "unenhanced_sommerfeld_coefficient_mJ_per_K2_per_mol_of_atoms": 0.92, "density_g_per_cm3": 7.63, "volume_Å3_per_atom": 21.03, "magnetic_order": "none", "formation_energy_with_spin_orbit_eV_per_atom": 0.108, "band_gap_with_spin_orbit_eV": 0.0, "states_at_fermi_level_with_spin_orbit_per_eV_per_atom": 0.39, "dimensions_of_bonding": 3, "is_polar": false, "nearest_neighbours_Å": {"Cu–Cu": 2.5, "Cu–Sn": 2.6}, "neighbours": {"Cu": "1 Cu at 2.50 Å and 6 Sn (3 at 2.60 and 3 at 2.70 Å)", "Sn": "4 Cu (2 at 2.60 and 2 at 2.70 Å)"}, "shortest_distances_of_other_pairs_Å": {"Sn–Sn": 3.42}, "lowest_mixture_of_other_formulas": [{"formula": "Sn", "share_of_atoms": 0.6}, {"formula": "Cu", "share_of_atoms": 0.4}], "energy_above_that_mixture_meV_per_atom": 105}, "notes_on_the_results": {"notes": ["Another structure of this formula, one from Alexandria in space group P6_3/mmc, lies 32 meV per atom below the crystal. That structure has a formation energy of 0.072 eV per atom and 20.7 Å³ per atom, and is listed with 10 atoms in its primitive cell. On its own mesh of k-points, that structure's gap is zero in r²SCAN.", "No lower state came from starting with parallel spins."]}, "run_times": {"relaxation_and_ground_state": ["The learned potential PET-MAD, first guess at the structure, which DFT may not use (10 atoms): 12 s on 4 vCPUs (AMD EPYC).", "r²SCAN single point, 5 runs (10 atoms): from 17 s (50 k-points, spin-polarised) to 43 s (448 k-points) on 4 vCPUs (Intel Xeon), summing to 2.1 min.", "r²SCAN relaxation, 2 runs (10 atoms, 5 steps): 11 s (6×6×6 k-mesh) and 12 s (448 k-points) on 16 vCPUs (Intel Xeon).", "r²SCAN single point with band energies (10 atoms, 6×6×6 k-mesh, bands at 116 k-points): 15 s on 16 vCPUs (Intel Xeon).", "r²SCAN single point with density of states (10 atoms, 108 k-points, 864-point k-mesh for the density of states): 9 s on 16 vCPUs (Intel Xeon).", "r²SCAN+SOC single point with density of states (10 atoms, 108 k-points, 864-point k-mesh for the density of states): 26 s on 16 vCPUs (Intel Xeon).", "Together these used 29 vCPU-minutes."]}}